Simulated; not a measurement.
{"formula": "Sr2Fe(CN)2", "space_group": "Ibam", "property": "magnetic ground state among collinear orders", "method": {"name": "r²SCAN", "program": "dft", "known_error": "On insulators without a U in our tests, it told rightly whether a magnet has a net moment or is an antiferromagnet in 124 of 135, missed measured ordered moments by 0.4 μB on average, and gave an order to 9 of 22 that really have none. Its competing phases and elements may have used any of our builds. Put on one zero, their energies agreed within 0.13 meV per atom in nine of ten, but about one magnetic run in fifty ended in another state."}, "notes": ["r²SCAN puts the magnetic metals Cr, Fe and Co too low in energy beside many of their compounds, so this crystal's energy above the hull may be too high."], "structure": {"cell": {"a": 7.563, "b": 10.379, "c": 5.093}, "sites": [["Sr", "8j", 0.1563, 0.35, 0], ["Fe", "4a", 0, 0, 0.25], ["C", "8j", 0.1577, 0.0717, 0], ["N", "8j", 0.1831, 0.6203, 0]], "relaxed_in": "r²SCAN", "starting_structure": "a calculated one, made by putting other elements into a structure from the Materials Project or the Crystallography Open Database and relaxing it with the learned potential PET-OMat"}, "values": {"magnetic_order": "none", "kind_of_order_is_decided_in_this_method": true, "net_moment_μB_per_formula_unit": 0.0}, "ground_state": {"method": "r²SCAN", "program": "dft", "energy_above_hull_meV_per_atom": 8}, "notes_on_the_results": {"notes": ["No moments survive from a start with parallel spins.", "At its size, the gap in r²SCAN is typically 20 to 40% too narrow, by our tests, and can be under half the real one."]}}